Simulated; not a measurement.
{"formula": "BaCaLa2Te4", "space_group": "P2/m", "property": "orbital make-up of the electronic states", "method": {"name": "r²SCAN+rVV10, with Löwdin's projections of the states", "program": "our DFT code", "known_error": "In our tests on 61 crystals, our DFT code and VASP agreed within 0.05 eV on a centre and 1 point on a share nine times in ten, but another choice of orbitals often changes a share by 10 to 60% of itself, and typically moves a centre by 0.1 eV, or by 0.3 for an early metal's d and 0.7 for a metal's p."}, "notes": ["Our DFT code projects the states on free atoms' orbitals, made orthogonal by Löwdin's method, and our own script averages over energy, so counts and shares are approximate.", "A shell's centre is the mean energy of the middle 80% of its filled states, over all its element's atoms, and its marks are the means around their 10% and 90% points. Its count includes its share of the bonds, so a formally empty shell has one too.", "Energies are from the Fermi level, and states are counted down to −12 eV, or −17 for Ba 5p, La 5d, Te 5s and Te 5p. A shell may have gaps between its marks, so its centre is a mean and needn't be a level. Weight in a distant band can pull a mark far out, and the centre too.", "Densities of states are of both spins, and are converged to about 5%, except beside narrow peaks and in dips. Those at the Fermi level are averaged over about 0.1 eV, so beside a steep edge they take in its tail.", "The rest of the states lies in shells that aren't named, such as most elements' outer s, or in no orbital, as between the atoms. Most metals' empty p shells aren't projected on, so their neighbours' counts and shares take in part of that weight.", "The empty d shells of Ba and Ca are projected on for the shares, and not for the counts.", "The d shells of Ba, Ca and La are wide enough to take in part of the neighbours' states, so their weight in the filled states and at the Fermi level can be too high.", "The f shell of La is empty in the free atom, so its count is mixed in from other states, and its weight in the filled states and at the Fermi level depends much on the projection.", "These states are calculated without spin–orbit coupling, which would split Ba 5p and Te 5p."], "values": {"filled_shells": {"Ba 5p": {"electrons_per_atom": 6.0, "centre_eV": -14.46, "lower_mark_eV": -14.6, "upper_mark_eV": -13.2}, "La 5d": {"electrons_per_atom": 2.2, "centre_eV": null, "lower_mark_eV": null, "upper_mark_eV": -0.2}, "La 4f": {"electrons_per_atom": 0.2, "centre_eV": -2.43, "lower_mark_eV": -4.2, "upper_mark_eV": -0.1}, "Te 5s": {"electrons_per_atom": 1.7, "centre_eV": -12.02, "lower_mark_eV": -12.6, "upper_mark_eV": -11.8}, "Te 5p": {"electrons_per_atom": 4.9, "centre_eV": -3.74, "lower_mark_eV": -4.7, "upper_mark_eV": -3.0}}, "states_at_the_fermi_level_per_eV_per_atom": 0.51, "mean_states_per_eV_per_atom_in_ranges_from_the_fermi_level": {"−1.5 to 0 eV": 0.17, "−0.3 to 0 eV": 0.44, "0 to 0.3 eV": 0.53, "0 to 1.5 eV": 2.4}, "shares_at_the_fermi_level_percent": {"La 5d": 59, "Ba 5d": 12, "La 4f": 9, "Ca 3d": 7, "Te 5p": 7, "the rest": 6}, "states_at_the_fermi_level_per_eV_per_atom_of_its_element": {"Ba 5d": 0.5, "Ca 3d": 0.28, "La 5d": 1.19, "La 4f": 0.18, "Te 5s": 0.003, "Te 5p": 0.068}}, "structure": {"cell": {"a": 8.001, "b": 4.605, "c": 8.121, "beta": 109.06}, "sites": [["Ba", "1a", 0, 0, 0], ["Ca", "1e", 0.5, 0.5, 0], ["La", "1f", 0, 0.5, 0.5], ["La", "1g", 0.5, 0, 0.5], ["Te", "2m", 0.2611, 0, 0.7499], ["Te", "2n", 0.2645, 0.5, 0.2589]], "relaxed_in": "r²SCAN+rVV10", "starting_structure": "a calculated one from the Alexandria database"}, "ground_state": {"method": "r²SCAN+rVV10", "program": "our DFT code", "energy_above_hull_meV_per_atom": 60, "magnetic_order": "none"}, "repeats": [{"of": "the analysis of the shells", "report": ["Where the record gives no value, any figure that this repeat has for it isn't a value either.", "Our own script projected VASP's r²SCAN+rVV10 states of our DFT code's structure on free atoms' orbitals, made orthogonal by Löwdin's method, so counts and shares are approximate.", "Filled states per atom, of the shells that this analysis covers, with their centre, and in brackets their mean energies around the 10% and the 90% mark: Ba 5p, 6.0 electrons at −14.46 eV (−14.62 to −13.25); La 5d, 2.2 electrons at −3.08 eV (−8.66 to −0.18); La 4f, 0.2 electrons at −2.48 eV (−4.29 to −0.11); Te 5s, 1.7 electrons at −12.01 eV (−12.61 to −11.74); Te 5p, 4.8 electrons at −3.73 eV (−4.70 to −2.98).", "Energies are from the Fermi level, and states are counted down to −12 eV, or −17 for Ba 5p, La 5d, Te 5s and Te 5p. A shell may have gaps between its marks, and a little weight in a distant band can pull either one far out. The d shell of La is wide enough to take in part of its neighbours' states, so its count can be too high. The f shell of La is empty in the free atom, so what is counted in it is mixed in from other states, and depends much on the projection."]}, {"of": "the analysis of the Fermi level", "report": ["Where the record gives no value, any figure that this repeat has for it isn't a value either.", "Our own script projected VASP's r²SCAN+rVV10 states of our DFT code's structure on free atoms' orbitals, made orthogonal by Löwdin's method, so counts and shares are approximate.", "States at the Fermi level, per eV and per atom of each element: Ba 5d 0.477, Ca 3d 0.271, La 5d 1.142, La 4f 0.177, Te 5s 0.003 and Te 5p 0.066. So the states there are 12% Ba 5d, 7% Ca 3d, 59% La 5d, 9% La 4f, 7% Te 5p and 5% in other orbitals. The d shells of Ba, Ca and La are wide enough to take in part of their neighbours' states, so their shares can be too high. The f shell of La is empty in the free atom, so its share depends much on the projection.", "All the states, of both spins, per eV and atom: 0.484 at the Fermi level. Below it they average 0.441 over 0.3 eV and 0.167 over 1.5 eV, and above it 0.527 and 2.413.", "Within 1.5 eV of the Fermi level, and averaged over about 0.1 eV, that density is highest (5.54) at +1.05 eV. Unaveraged, it is under 0.002, as in a gap or a very light band, from about −2.40 to −1.00 eV."]}], "notes_on_the_results": {"notes": ["Part of La 5d lies far down, among the s bands, which pull its lower mark down to −8.7 eV, and can pull its centre too, which comes out at −3.09 eV, so neither is given as a value.", "Within 1.5 eV of the Fermi level the density of states, per eV and atom and averaged over about 0.1 eV, is highest (5.58) at +1.05 eV. Unaveraged, it is under 0.002, as in a gap or a very light band, from about −2.41 to −1.01 eV."]}, "run_times": {"this_property": ["Our DFT code, r²SCAN+rVV10 single point with density of states, 2 runs (8 atoms, 200 k-points, 1,134-point k-mesh for the density of states): 45 to 50 s each on 16 vCPUs (AMD EPYC).", "Of these, the runs added for the analysis of the shells (methods run: r²SCAN+rVV10) used 13 vCPU-minutes.", "Of these, the runs added for the analysis of the Fermi level (methods run: r²SCAN+rVV10) used 12 vCPU-minutes.", "A calculation may also rest on runs that weren't added for it."]}}